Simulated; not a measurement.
{"formula": "CaMnB2O5", "space_group": "P2_1/c", "property": "electric field gradients and quadrupole couplings", "method": {"name": "r²SCAN+U (U = 1.7 eV on Mn)", "program": "dft", "known_error": "In our tests on 74 crystals, none a known magnet or with a U, 83 quadrupole couplings lay typically 10% from the measured ones, but small ones can be far off, and in four salts with nearly degenerate d orbitals Fe's Mössbauer splittings were mostly 1.6 to 3 times too large."}, "notes": ["The gradients are for atoms at rest. Vzz is the tensor's principal value of largest size. A coupling is the size of eQVzz/h, for the isotope's tabulated quadrupole moment Q (Stone, IAEA, INDC(NDS)-0833, 2021). A site's number counts its element's sites in the structure's order.", "The gradients are those of the magnetic state, whose order, uneven filling of the orbitals or slight distortion can give a site a gradient or an asymmetry that the structure's symmetry forbids. Where it makes a site's atoms differ, the largest is given. An NQR line leaves out the hyperfine field of that order, which would split it.", "The remaining notes are on the crystal's structure and ground state.", "In our tests on oxides of divalent Mn or Ni, the gap in r²SCAN with a U was mostly too narrow, by up to 1.8 eV.", "r²SCAN+U can choose the wrong magnetic order, or give one to a crystal that really has none."], "caution": "Some of these results are doubtful; see the notes after them.", "values": {"sites": {"Ca1": {"Vzz_1e21_V_per_m2": -3.22, "asymmetry": 0.17, "isotope": "43Ca", "quadrupole_coupling_size_MHz": 3.18, "highest_NQR_line_MHz": 0.679}, "Ca2": {"Vzz_1e21_V_per_m2": 3.39, "asymmetry": 0.21, "isotope": "43Ca", "quadrupole_coupling_size_MHz": 3.35, "highest_NQR_line_MHz": 0.715}, "Mn1": {"Vzz_1e21_V_per_m2": 2.09, "asymmetry": 0.97, "isotope": "55Mn", "quadrupole_coupling_size_MHz": 16.7, "highest_NQR_line_MHz": 4.43}, "Mn2": {"Vzz_1e21_V_per_m2": 2.42, "asymmetry": 0.58, "isotope": "55Mn", "quadrupole_coupling_size_MHz": 19.3, "highest_NQR_line_MHz": 5.47}, "B1": {"Vzz_1e21_V_per_m2": 2.65, "asymmetry": 0.42, "Vzz_axis": "at 88° to its shortest bond (to O)", "isotope": "11B", "quadrupole_coupling_size_MHz": 2.6, "highest_NQR_line_MHz": 1.34}, "B2": {"Vzz_1e21_V_per_m2": 2.8, "asymmetry": 0.37, "Vzz_axis": "at 89° to its shortest bond (to O)", "isotope": "11B", "quadrupole_coupling_size_MHz": 2.75, "highest_NQR_line_MHz": 1.4}, "B3": {"Vzz_1e21_V_per_m2": 2.81, "asymmetry": 0.3, "Vzz_axis": "at 89° to its shortest bond (to O)", "isotope": "11B", "quadrupole_coupling_size_MHz": 2.76, "highest_NQR_line_MHz": 1.4}, "B4": {"Vzz_1e21_V_per_m2": 2.69, "asymmetry": 0.42, "Vzz_axis": "at 89° to its shortest bond (to O)", "isotope": "11B", "quadrupole_coupling_size_MHz": 2.64, "highest_NQR_line_MHz": 1.36}, "O1": {"Vzz_1e21_V_per_m2": 7.96, "asymmetry": 0.78, "isotope": "17O", "quadrupole_coupling_size_MHz": 4.93, "highest_NQR_line_MHz": 1.35}, "O2": {"Vzz_1e21_V_per_m2": -5.58, "asymmetry": 0.76, "isotope": "17O", "quadrupole_coupling_size_MHz": 3.45, "highest_NQR_line_MHz": 0.951}, "O3": {"Vzz_1e21_V_per_m2": -5.6, "asymmetry": 0.74, "isotope": "17O", "quadrupole_coupling_size_MHz": 3.47, "highest_NQR_line_MHz": 0.957}, "O4": {"Vzz_1e21_V_per_m2": -7.26, "asymmetry": 0.23, "isotope": "17O", "quadrupole_coupling_size_MHz": 4.5, "highest_NQR_line_MHz": 1.33}, "O5": {"Vzz_1e21_V_per_m2": -7.48, "asymmetry": 0.2, "isotope": "17O", "quadrupole_coupling_size_MHz": 4.63, "highest_NQR_line_MHz": 1.38}, "O6": {"Vzz_1e21_V_per_m2": -6.91, "asymmetry": 0.22, "isotope": "17O", "quadrupole_coupling_size_MHz": 4.28, "highest_NQR_line_MHz": 1.27}, "O7": {"Vzz_1e21_V_per_m2": -6.89, "asymmetry": 0.23, "isotope": "17O", "quadrupole_coupling_size_MHz": 4.26, "highest_NQR_line_MHz": 1.27}, "O8": {"Vzz_1e21_V_per_m2": -6.11, "asymmetry": 0.69, "isotope": "17O", "quadrupole_coupling_size_MHz": 3.79, "highest_NQR_line_MHz": 1.05}, "O9": {"Vzz_1e21_V_per_m2": -5.67, "asymmetry": 0.68, "isotope": "17O", "quadrupole_coupling_size_MHz": 3.51, "highest_NQR_line_MHz": 0.98}, "O10": {"Vzz_1e21_V_per_m2": 8.26, "asymmetry": 0.4, "isotope": "17O", "quadrupole_coupling_size_MHz": 5.11, "highest_NQR_line_MHz": 1.49}}}, "structure": {"cell": {"a": 12.429, "b": 11.401, "c": 5.655, "beta": 102.37}, "sites": [["Ca", "4e", 0.0881, 0.1274, 0.1491], ["Ca", "4e", 0.4066, 0.6178, 0.3753], ["Mn", "4e", 0.2372, 0.6284, 0.7493], ["Mn", "4e", 0.2648, 0.129, 0.7538], ["B", "4e", 0.0104, 0.6193, 0.8506], ["B", "4e", 0.1715, 0.6234, 0.1995], ["B", "4e", 0.3296, 0.1145, 0.2907], ["B", "4e", 0.4918, 0.1254, 0.6285], ["O", "4e", 0.0565, 0.6264, 0.1024], ["O", "4e", 0.0658, 0.5752, 0.6889], ["O", "4e", 0.092, 0.1658, 0.724], ["O", "4e", 0.2138, 0.6952, 0.3879], ["O", "4e", 0.2391, 0.5522, 0.1032], ["O", "4e", 0.2677, 0.19, 0.3935], ["O", "4e", 0.2802, 0.0434, 0.1049], ["O", "4e", 0.408, 0.6774, 0.8095], ["O", "4e", 0.438, 0.0874, 0.7997], ["O", "4e", 0.4445, 0.1117, 0.3778]], "relaxed_in": "r²SCAN+U (U = 1.7 eV on Mn)", "starting_structure": "a calculated one from the Materials Project"}, "ground_state": {"method": "r²SCAN+U", "program": "dft", "energy_above_hull_meV_per_atom": 0, "magnetic_order": "antiferromagnetic"}, "notes_on_the_results": {"notes": ["By Löwdin's projections, B2's p orbital along the axis of Vzz holds 0.53 electrons, and the two across it 0.64 each on average; B3's p orbital along the axis of Vzz holds 0.53 electrons, and the two across it 0.64 each on average; B4's p orbital along the axis of Vzz holds 0.53 electrons, and the two across it 0.64 each on average. These counts move charge from anions to cations, so they compare only between sites with like neighbours, and to about 0.03 electron. In our tests an imbalance of under 0.2 electron followed the gradient poorly.", "Where the asymmetry is near 1, Vzz's sign and axis say little."]}, "run_times": {"this_property": ["r²SCAN+U single point with electric field gradients (72 atoms, 48 k-points, spin-polarised): 3.2 min on 16 vCPUs (AMD EPYC).", "r²SCAN+U single point (72 atoms, 48 k-points, spin-polarised): 4.1 min on 16 vCPUs (AMD EPYC).", "Together these used 2.0 vCPU-hours."]}}